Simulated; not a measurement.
{"formula": "Zr3TiN4", "space_group": "Pm-3m", "property": "a calculation that gave no result", "of": {"calculation": "quasi-harmonic phonons", "settings": {"functional": "r2SCAN", "axes": false}}, "method": {"name": "quasi-harmonic phonons, for the crystal as relaxed in r²SCAN", "program": "dft"}, "caution": "Some of these results are doubtful; see the notes after them.", "structure": {"cell": {"a": 4.517}, "sites": [["Zr", "3c", 0, 0.5, 0.5], ["Ti", "1a", 0, 0, 0], ["N", "1b", 0.5, 0.5, 0.5], ["N", "3d", 0.5, 0, 0]], "relaxed_in": "r²SCAN", "starting_structure": "an ordered model of a disordered alloy, made by putting other elements into a structure from the Materials Project or the Crystallography Open Database and relaxing it with the learned potential PET-OMat"}, "ground_state": {"method": "r²SCAN", "program": "dft", "energy_above_hull_meV_per_atom": 63, "magnetic_order": "antiferromagnetic", "kind_of_order_is_decided_in_this_method": false}, "notes_on_the_results": {"notes": ["The expansion isn't settled, since in at least one of its runs a moment ended 0.5 μB from its value in the relaxed crystal, because either the moments are delicate or that run settled in another magnetic state.", "The remaining notes are on the crystal's structure and ground state.", "The magnetic order is undecided, since the lowest states are too close to rank with confidence. Only some starts reach its moments, and DFT often gives such a metal moments that the real one lacks, so this one's may not be real."]}, "run_times": {"this_calculation": ["The learned potential PET-OMat, relaxation, and quasi-harmonic phonons in supercells (8-atom unit cell): 72 s on 4 vCPUs (Intel Xeon).", "r²SCAN single point, 62 runs (spin-polarised): from 18 s (16 atoms, 448 k-points) to 8.2 min (48 atoms, 48 k-points) on 16 vCPUs (AMD EPYC), summing to 2.1 h.", "Together these used 33 vCPU-hours."]}}